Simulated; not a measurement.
{"formula": "CuSO4", "space_group": "Pnma", "property": "the electronic and static permittivities, Born charges and optical vibrations at Γ", "method": {"name": "the dielectric response, starting from the crystal as relaxed in r²SCAN", "program": "our DFT code", "run_in": "r²SCAN, with HSE06's ε∞", "as_run": ["Our DFT code calculated the vibrations at Γ and the Born charges in r²SCAN, from the forces and the Berry phases with atoms moved, for the relaxed crystal, in its magnetic order. Perturbation theory here doesn't take that functional with spin, so the electronic permittivity is HSE06's, on the same structure. In our tests HSE06's electronic permittivity was 5% below the measured one in MnO, and 7 to 25% below PBEsol+U's in four oxides."], "by_quantity": ["birefringence: HSE06, on the structure from r²SCAN, of the electrons alone, at long wavelengths; in size", "electronic permittivity: HSE06, on the structure from r²SCAN", "refractive index: HSE06, on the structure from r²SCAN, of the electrons alone, at long wavelengths"], "in_general": "Perturbation theory gives the electronic permittivity and, except in most magnets, the Born charges. Where it can't take the ground state's functional, another stands in. Harmonic vibrations give the ions' part. Against measurements, r²SCAN's electronic permittivity was typically 5% off (HSE06's 2%), at worst 31% high or 66% low, and the top frequency 3%. Across 120 crystals, r²SCAN's static permittivity was typically 4% off below 20, and 21% above. Our DFT code gives the electrons' response and force constants. A repeat uses VASP. Our own scripts take slopes where runs give only forces or Berry phases, impose symmetry and sum rules, find the modes, and apply Gonze and Lee's formulas."}, "notes": ["Our DFT code calculated the vibrations at Γ and the Born charges in r²SCAN, from the forces and the Berry phases with atoms moved, for the relaxed crystal, in its magnetic order. Perturbation theory here doesn't take that functional with spin, so the electronic permittivity is HSE06's, on the same structure. In our tests HSE06's electronic permittivity was 5% below the measured one in MnO, and 7 to 25% below PBEsol+U's in four oxides."], "values": {"electronic_permittivity": "3.0 (in HSE06, on the structure from r²SCAN)", "static_permittivity": 7.2, "refractive_index": "1.732 (in HSE06, on the structure from r²SCAN)", "birefringence": "0.022 (in HSE06, on the structure from r²SCAN)", "lowest_optical_vibration_at_Γ_in_cm⁻¹": "74 (in r²SCAN)", "highest_vibration_at_Γ_without_the_longitudinal_shift_in_cm⁻¹": "1195 (in r²SCAN)", "highest_vibration_at_Γ_with_the_longitudinal_shift_in_cm⁻¹": 1294}, "structure": {"cell": {"a": 8.385, "b": 6.662, "c": 4.878}, "sites": [["Cu", "4a", 0, 0, 0], ["S", "4c", 0.1837, 0.25, 0.447], ["O", "4c", 0.1305, 0.25, 0.7304], ["O", "4c", 0.3662, 0.25, 0.4332], ["O", "8d", 0.1334, 0.0651, 0.3059]], "relaxed_in": "r²SCAN", "starting_structure": "a measured one from the Crystallography Open Database"}, "notes_on_the_results": {"notes": ["Electronic permittivity ε∞, with the ions held: 3.03 along a, 3.02 along b and 2.95 along c, with a mean of 3.00. Well below the gap and above the vibrations, the mean gives a refractive index of 1.732, and the birefringence is 0.022.", "Born charges in e, as means over directions: Cu +2.31 (principal values +1.96, +2.35 and +2.64), S +4.15 (principal values +3.80, +3.91 and +4.75), O1 −1.56 (principal values −2.56, −1.17 and −0.96), O2 −1.72 (principal values −3.01, −1.36 and −0.79), O3 −1.59 (principal values −2.99, −0.94 and −0.85).", "Static permittivity, with the ions free and the cell held: 7.84 along a, 7.15 along b and 6.68 along c, with a mean of 7.23. Of the 4.23 that the ions add to the mean, 0.59 comes from the vibration at 140 cm⁻¹ (kinetic energy 58% Cu and 36% O), 0.50 from that at 156 cm⁻¹ (79% Cu and 19% O) and 0.40 from that at 80 cm⁻¹ (91% Cu). The polar vibrations' mean frequency, weighted by what each adds and taken over inverse squares, is 163 cm⁻¹. That leaves out those under 80 cm⁻¹, which together add only 0.10.", "Optical vibrations at Γ, without the longitudinal shift, run from 74 to 1195 cm⁻¹, and number 69. The lowest one's kinetic energy is 95% Cu, and the highest one's 55% O and 44% S. With the field that a long polar wave brings, the highest frequency in any direction is 1294 cm⁻¹.", "For comparison, the crystal was relaxed again and calculated wholly in PBEsol, with a U of 7 eV on Cu. Its volume there is the same. That gives a mean electronic permittivity of 3.76 and a static one of 8.65, with the lowest vibration at 62 cm⁻¹."]}, "run_times": {"this_calculation": ["Our DFT code, r²SCAN finite-difference Γ-point phonons with their ground state (24 atoms, 90 k-points, spin-polarised): 30 min on 16 vCPUs (Intel Xeon).", "Our DFT code, r²SCAN single point with Berry-phase polarisation, 22 runs (24 atoms, 240 k-points, spin-polarised): 87 s to 7.8 min each on 16 vCPUs, summing to 85 min.", "Our DFT code, HSE06 single point (24 atoms, 36 k-points, spin-polarised): 5.8 min on 16 vCPUs (Intel Xeon).", "Our DFT code, HSE06 DFPT permittivity and Born charges with their ground state (24 atoms, 36 k-points, spin-polarised): 22 min on 32 vCPUs (Intel Xeon).", "Our DFT code, PBEsol+U single point, 4 runs (24 atoms, spin-polarised): from 10 s (24 k-points, light settings) to 29 s (36 k-points) on 4 vCPUs (AMD EPYC), summing to 71 s.", "Our DFT code, PBEsol+U single point (24 atoms, 144 k-points, spin-polarised): 37 s on 16 vCPUs (AMD EPYC).", "Our DFT code, PBEsol+U search for the lowest filling of the orbitals, 2 runs (24 atoms, 12 k-points, spin-polarised, light settings): 8 to 33 s each on 4 vCPUs (AMD EPYC).", "Our DFT code, PBEsol+U relaxation (24 atoms, 36 k-points, spin-polarised, 8 steps): 84 s on 16 vCPUs (Intel Xeon).", "Our DFT code, PBEsol+U single point with band energies, 3 runs (24 atoms, 144 k-points, spin-polarised): from 36 s (bands at 96 k-points) to 48 s (bands at 10 k-points) on 16 vCPUs, summing to 2.2 min.", "Our DFT code, PBEsol+U DFPT Γ-point phonons, permittivity and Born charges with their ground state (24 atoms, 60 k-points, 240-point k-mesh for the field's response in a reduced basis, spin-polarised): 49 min on 16 vCPUs (Intel Xeon).", "Together these used 58 vCPU-hours."]}}